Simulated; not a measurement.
{"formula": "CaRuCu", "space_group": "Imma", "property": "electric field gradients and quadrupole couplings", "method": {"name": "r²SCAN", "program": "dft", "known_error": "In our tests on 74 crystals, 83 quadrupole couplings of various elements lay typically 10% from the measured ones, and within 25% four times in five, though small ones can be far off."}, "notes": ["The gradients are for atoms at rest. Vzz is the tensor's principal value of largest size. A coupling is the size of eQVzz/h, for the isotope's tabulated quadrupole moment Q (Stone, IAEA, INDC(NDS)-0833, 2021)."], "caution": "Some of these results are doubtful; see the notes after them.", "values": {"sites": {"Ca": {"Vzz_1e21_V_per_m2": -1.7, "asymmetry": 0.27, "isotope": "43Ca", "quadrupole_coupling_size_MHz": 1.68, "highest_NQR_line_MHz": 0.357}, "Ru": {"Vzz_1e21_V_per_m2": 16.1, "asymmetry": 0.07, "isotope": "101Ru", "quadrupole_coupling_size_MHz": 179, "highest_NQR_line_MHz": 53.7}, "Cu": {"Vzz_1e21_V_per_m2": -6.33, "asymmetry": 0.18, "Vzz_axis": "at 29° to its shortest bond (to Ru)", "isotope": "63Cu", "quadrupole_coupling_size_MHz": 33.7, "highest_NQR_line_MHz": 16.9}}}, "structure": {"cell": {"a": 4.948, "b": 5.373, "c": 7.721}, "sites": [["Ca", "4e", 0, 0.25, 0.6184], ["Ru", "4c", 0.25, 0.25, 0.25], ["Cu", "4a", 0, 0, 0]], "relaxed_in": "r²SCAN", "starting_structure": "a calculated one from the Alexandria database"}, "ground_state": {"method": "r²SCAN", "program": "dft", "energy_above_hull_meV_per_atom": 4, "magnetic_order": "none"}, "notes_on_the_results": {"notes": ["By Löwdin's projections, Cu's d orbitals hold 9.71 electrons, and dxy + dx²−y² − (dxz + dyz)/2 − dz² is +0.05, with z along the axis of Vzz. These counts move charge from anions to cations, so they compare only between sites with like neighbours, and to about 0.03 electron. A positive imbalance makes Vzz more positive, but uneven p orbitals, which aren't counted, often outweigh it.", "At Ca and Ru, a coarser mesh of k-points may change the gradient by up to a quarter, or by 0.04 × 10²¹ V/m² where it is small."]}, "run_times": {"this_property": ["r²SCAN single point with electric field gradients, 2 runs (6 atoms): 17 s (1,944 k-points) and 38 s (3,888 k-points) on 16 vCPUs (Intel Xeon).", "r²SCAN single point (6 atoms, 10×10×10 k-mesh): 47 s on 4 vCPUs (Intel Xeon).", "Together these used 18 vCPU-minutes."]}}